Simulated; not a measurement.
{"series": "on β-Si₃N₄(0001) with 6.0 NH₂ and 6.0 NH per nm²: BL₃ binds at N–H and loses L as HL", "what_changes": "the ligand L", "about": "These values are gathered from the members' own records, and the series may have further members that aren't given here. A pair of members is compared in the methods that have both. The methods disagree on it if two put it in opposite orders, each by more than any stated margin, and it's otherwise too close to tell if one is within that margin. Signs are counted likewise. A percentage is null where the mean size is within the margin. Agreement between methods doesn't show that they're right.", "quantities": [{"quantity": "the barrier from the lowest earlier minimum on the surface to the saddle, in eV", "methods_and_checks": ["Plane-wave PAW DFT on slabs in VASP 6.6.1, with no zero-point terms. A learned potential proposed the structures, r²SCAN+rVV10 converged them, and any other method is a single point on those. This sort of step missed our check against measurements. Against 4 measured apparent activation energies, of silanes with silica's OH and of water with Al–CH₃, with zero-point terms added, r²SCAN+rVV10 was off by 0.27 eV on average (31% of their mean size), and too low in 2. On the same structures the error was 0.26 eV (30%) in HSE06-D3(BJ), 0.28 eV (33%) in rev-vdW-DF2, 0.48 eV (56%) in RPBE. Of 5 differences over 0.3 eV between those cases, r²SCAN+rVV10 had the right sign in 3, and was off by 0.45 eV (55%) on average. One reference was measured in supercritical CO₂, and one is our slope through two measured rates. No barrier of a metal precursor, or on a nitride, was checked. As a rough test of energies, one molecule's ligand exchanges in r²SCAN+rVV10 released this share of a whole cycle's measured heat, which includes the film's condensation: 72% for Al₂O₃. These checks, and any counts of repeated searches, are from calculations in our DFT code, another code. On our DFT code's structures for 81 cases, VASP's barriers and energies differed from that code's by a mean 0.016 eV in r²SCAN+rVV10 (1.4% of their mean size), by 0.009 eV or less in HSE06-D3(BJ) and RPBE (under 1%), and by 0.031 eV in rev-vdW-DF2 (3%). In the 38 quickest of 64 cases that were repeated whole, r²SCAN+rVV10's values differed by a median 0.013 eV (1%). But three of those searches ended with another path or site, and had values up to fourfold, or 1.5 eV, apart. RPBE has no dispersion term, so can put a state that dispersion binds, as it does a large adsorbed molecule, far too high. The methods' agreement is therefore also counted without it. A value “on a cluster” is a hybrid's on the slab, corrected to the named method on a cluster that is cut from it, and so isn't independent of that hybrid's."], "members": [{"member": "Br", "note": "Its own record lists a doubt. Its saddle is very loose, or another motion's.", "r²SCAN+rVV10": 0.63, "HSE06-D3(BJ)": 0.68, "rev-vdW-DF2": 0.63, "RPBE": 0.49, "ωB97M-V on a cluster": 0.64}, {"member": "Et", "r²SCAN+rVV10": 1.56, "CCSD(T) on a cluster": 1.75, "HSE06-D3(BJ)": 1.58, "rev-vdW-DF2": 1.5, "RPBE": 1.35, "ωB97M-V on a cluster": 1.72}, {"member": "F", "note": "Its own record lists a doubt.", "r²SCAN+rVV10": 1.62, "CCSD(T) on a cluster": 1.81, "HSE06-D3(BJ)": 1.74, "rev-vdW-DF2": 1.6, "RPBE": 1.85, "ωB97M-V on a cluster": 1.73}, {"member": "H (monomer)", "r²SCAN+rVV10": 1.34, "CCSD(T) on a cluster": 1.56, "HSE06-D3(BJ)": 1.39, "rev-vdW-DF2": 1.28, "RPBE": 1.45, "ωB97M-V on a cluster": 1.56}, {"member": "Me", "r²SCAN+rVV10": 1.51, "CCSD(T) on a cluster": 1.7, "HSE06-D3(BJ)": 1.55, "rev-vdW-DF2": 1.46, "RPBE": 1.44, "ωB97M-V on a cluster": 1.66}, {"member": "NMe₂", "r²SCAN+rVV10": 2.13, "HSE06-D3(BJ)": 2.12, "rev-vdW-DF2": 2.1, "RPBE": 2.66, "ωB97M-V on a cluster": 2.18}, {"member": "OEt", "r²SCAN+rVV10": 1.29, "HSE06-D3(BJ)": 1.31, "rev-vdW-DF2": 1.23, "RPBE": 1.58, "ωB97M-V on a cluster": 1.39}, {"member": "OMe", "r²SCAN+rVV10": 1.14, "HSE06-D3(BJ)": 1.19, "rev-vdW-DF2": 1.13, "RPBE": 1.79, "ωB97M-V on a cluster": 1.28}, {"member": "OiPr", "note": "Its own record lists a doubt.", "r²SCAN+rVV10": 1.42, "HSE06-D3(BJ)": 1.46, "rev-vdW-DF2": 1.39, "RPBE": 2.04, "ωB97M-V on a cluster": 1.51}], "agreement": {"margin": 0.03, "all methods but RPBE and ωB97M-V on a cluster and CCSD(T) on a cluster": {"on_each_member's_sign": {"agree": 9, "disagree": 0}, "on_each_pair's_order": {"agree": 35, "disagree": 0, "too_close_to_tell": 1}}, "all methods": {"on_each_member's_sign": {"agree": 9, "disagree": 0}, "on_each_pair's_order": {"agree": 21, "disagree": 13, "too_close_to_tell": 2}}, "HSE06-D3(BJ) against r²SCAN+rVV10": {"on_each_member's_sign": {"agree": 9, "disagree": 0}, "on_each_pair's_order": {"agree": 35, "disagree": 0, "too_close_to_tell": 1}, "mean_difference": 0.0422, "mean_absolute_difference_as_percent_of_the_mean_size": 3.2, "mean_absolute_difference_in_changes_between_members_as_percent_of_their_mean_size": 8.3}, "rev-vdW-DF2 against r²SCAN+rVV10": {"on_each_member's_sign": {"agree": 9, "disagree": 0}, "on_each_pair's_order": {"agree": 36, "disagree": 0}, "mean_difference": -0.0356, "mean_absolute_difference_as_percent_of_the_mean_size": 2.5, "mean_absolute_difference_in_changes_between_members_as_percent_of_their_mean_size": 6.0}, "RPBE against r²SCAN+rVV10": {"on_each_member's_sign": {"agree": 9, "disagree": 0}, "on_each_pair's_order": {"agree": 23, "disagree": 12, "too_close_to_tell": 1}, "mean_difference": 0.223, "mean_absolute_difference_as_percent_of_the_mean_size": 22.5, "mean_absolute_difference_in_changes_between_members_as_percent_of_their_mean_size": 87.1}, "ωB97M-V on a cluster against r²SCAN+rVV10": {"on_each_member's_sign": {"agree": 9, "disagree": 0}, "on_each_pair's_order": {"agree": 34, "disagree": 1, "too_close_to_tell": 1}, "mean_difference": 0.114, "mean_absolute_difference_as_percent_of_the_mean_size": 8.1, "mean_absolute_difference_in_changes_between_members_as_percent_of_their_mean_size": 16.3}, "CCSD(T) on a cluster against r²SCAN+rVV10": {"on_each_member's_sign": {"agree": 4, "disagree": 0}, "on_each_pair's_order": {"agree": 6, "disagree": 0}, "mean_difference": 0.197, "mean_absolute_difference_as_percent_of_the_mean_size": 13.1, "mean_absolute_difference_in_changes_between_members_as_percent_of_their_mean_size": 10.1}}}, {"quantity": "the largest rise on the whole way from the reactants to the products, any desorption included, in eV", "methods_and_checks": ["Plane-wave PAW DFT on slabs in VASP 6.6.1, with no zero-point terms. A learned potential proposed the structures, r²SCAN+rVV10 converged them, and any other method is a single point on those. This sort of step missed our check against measurements. Against 4 measured apparent activation energies, of silanes with silica's OH and of water with Al–CH₃, with zero-point terms added, r²SCAN+rVV10 was off by 0.27 eV on average (31% of their mean size), and too low in 2. On the same structures the error was 0.26 eV (30%) in HSE06-D3(BJ), 0.28 eV (33%) in rev-vdW-DF2, 0.48 eV (56%) in RPBE. Of 5 differences over 0.3 eV between those cases, r²SCAN+rVV10 had the right sign in 3, and was off by 0.45 eV (55%) on average. One reference was measured in supercritical CO₂, and one is our slope through two measured rates. No barrier of a metal precursor, or on a nitride, was checked. As a rough test of energies, one molecule's ligand exchanges in r²SCAN+rVV10 released this share of a whole cycle's measured heat, which includes the film's condensation: 72% for Al₂O₃. These checks, and any counts of repeated searches, are from calculations in our DFT code, another code. On our DFT code's structures for 81 cases, VASP's barriers and energies differed from that code's by a mean 0.016 eV in r²SCAN+rVV10 (1.4% of their mean size), by 0.009 eV or less in HSE06-D3(BJ) and RPBE (under 1%), and by 0.031 eV in rev-vdW-DF2 (3%). In the 38 quickest of 64 cases that were repeated whole, r²SCAN+rVV10's values differed by a median 0.013 eV (1%). But three of those searches ended with another path or site, and had values up to fourfold, or 1.5 eV, apart. RPBE has no dispersion term, so can put a state that dispersion binds, as it does a large adsorbed molecule, far too high. The methods' agreement is therefore also counted without it. A value “on a cluster” is a hybrid's on the slab, corrected to the named method on a cluster that is cut from it, and so isn't independent of that hybrid's."], "members": [{"member": "Br", "note": "Its own record lists a doubt.", "r²SCAN+rVV10": 0.84, "HSE06-D3(BJ)": 0.94, "rev-vdW-DF2": 0.76, "RPBE": 0.49, "ωB97M-V on a cluster": 0.86}, {"member": "Et", "r²SCAN+rVV10": 1.56, "CCSD(T) on a cluster": 1.75, "HSE06-D3(BJ)": 1.58, "rev-vdW-DF2": 1.5, "RPBE": 1.9, "ωB97M-V on a cluster": 1.72}, {"member": "F", "note": "Its own record lists a doubt.", "r²SCAN+rVV10": 1.62, "CCSD(T) on a cluster": 1.81, "HSE06-D3(BJ)": 1.74, "rev-vdW-DF2": 1.6, "RPBE": 1.85, "ωB97M-V on a cluster": 1.73}, {"member": "H (monomer)", "r²SCAN+rVV10": 1.34, "CCSD(T) on a cluster": 1.56, "HSE06-D3(BJ)": 1.39, "rev-vdW-DF2": 1.28, "RPBE": 1.45, "ωB97M-V on a cluster": 1.56}, {"member": "Me", "r²SCAN+rVV10": 1.51, "CCSD(T) on a cluster": 1.7, "HSE06-D3(BJ)": 1.55, "rev-vdW-DF2": 1.46, "RPBE": 1.58, "ωB97M-V on a cluster": 1.66}, {"member": "NMe₂", "r²SCAN+rVV10": 2.13, "HSE06-D3(BJ)": 2.12, "rev-vdW-DF2": 2.1, "RPBE": 3.13, "ωB97M-V on a cluster": 2.18}, {"member": "OEt", "r²SCAN+rVV10": 1.29, "HSE06-D3(BJ)": 1.31, "rev-vdW-DF2": 1.23, "RPBE": 1.99, "ωB97M-V on a cluster": 1.39}, {"member": "OMe", "r²SCAN+rVV10": 1.14, "HSE06-D3(BJ)": 1.19, "rev-vdW-DF2": 1.13, "RPBE": 2.06, "ωB97M-V on a cluster": 1.28}, {"member": "OiPr", "note": "Its own record lists a doubt.", "r²SCAN+rVV10": 1.42, "HSE06-D3(BJ)": 1.46, "rev-vdW-DF2": 1.39, "RPBE": 2.52, "ωB97M-V on a cluster": 1.51}], "agreement": {"margin": 0.03, "all methods but RPBE and ωB97M-V on a cluster and CCSD(T) on a cluster": {"on_each_member's_sign": {"agree": 9, "disagree": 0}, "on_each_pair's_order": {"agree": 35, "disagree": 0, "too_close_to_tell": 1}}, "all methods": {"on_each_member's_sign": {"agree": 9, "disagree": 0}, "on_each_pair's_order": {"agree": 21, "disagree": 14, "too_close_to_tell": 1}}, "HSE06-D3(BJ) against r²SCAN+rVV10": {"on_each_member's_sign": {"agree": 9, "disagree": 0}, "on_each_pair's_order": {"agree": 35, "disagree": 0, "too_close_to_tell": 1}, "mean_difference": 0.0478, "mean_absolute_difference_as_percent_of_the_mean_size": 3.5, "mean_absolute_difference_in_changes_between_members_as_percent_of_their_mean_size": 11.4}, "rev-vdW-DF2 against r²SCAN+rVV10": {"on_each_member's_sign": {"agree": 9, "disagree": 0}, "on_each_pair's_order": {"agree": 36, "disagree": 0}, "mean_difference": -0.0444, "mean_absolute_difference_as_percent_of_the_mean_size": 3.1, "mean_absolute_difference_in_changes_between_members_as_percent_of_their_mean_size": 6.7}, "RPBE against r²SCAN+rVV10": {"on_each_member's_sign": {"agree": 9, "disagree": 0}, "on_each_pair's_order": {"agree": 23, "disagree": 13}, "mean_difference": 0.458, "mean_absolute_difference_as_percent_of_the_mean_size": 37.5, "mean_absolute_difference_in_changes_between_members_as_percent_of_their_mean_size": 146.1}, "ωB97M-V on a cluster against r²SCAN+rVV10": {"on_each_member's_sign": {"agree": 9, "disagree": 0}, "on_each_pair's_order": {"agree": 34, "disagree": 1, "too_close_to_tell": 1}, "mean_difference": 0.116, "mean_absolute_difference_as_percent_of_the_mean_size": 8.1, "mean_absolute_difference_in_changes_between_members_as_percent_of_their_mean_size": 17.6}, "CCSD(T) on a cluster against r²SCAN+rVV10": {"on_each_member's_sign": {"agree": 4, "disagree": 0}, "on_each_pair's_order": {"agree": 6, "disagree": 0}, "mean_difference": 0.197, "mean_absolute_difference_as_percent_of_the_mean_size": 13.1, "mean_absolute_difference_in_changes_between_members_as_percent_of_their_mean_size": 10.1}}}, {"quantity": "the saddle's energy from the gas, in eV", "methods_and_checks": ["Plane-wave PAW DFT on slabs in VASP 6.6.1, with no zero-point terms. A learned potential proposed the structures, r²SCAN+rVV10 converged them, and any other method is a single point on those. This sort of step missed our check against measurements. Against 4 measured apparent activation energies, of silanes with silica's OH and of water with Al–CH₃, with zero-point terms added, r²SCAN+rVV10 was off by 0.27 eV on average (31% of their mean size), and too low in 2. On the same structures the error was 0.26 eV (30%) in HSE06-D3(BJ), 0.28 eV (33%) in rev-vdW-DF2, 0.48 eV (56%) in RPBE. Of 5 differences over 0.3 eV between those cases, r²SCAN+rVV10 had the right sign in 3, and was off by 0.45 eV (55%) on average. One reference was measured in supercritical CO₂, and one is our slope through two measured rates. No barrier of a metal precursor, or on a nitride, was checked. As a rough test of energies, one molecule's ligand exchanges in r²SCAN+rVV10 released this share of a whole cycle's measured heat, which includes the film's condensation: 72% for Al₂O₃. These checks, and any counts of repeated searches, are from calculations in our DFT code, another code. On our DFT code's structures for 81 cases, VASP's barriers and energies differed from that code's by a mean 0.016 eV in r²SCAN+rVV10 (1.4% of their mean size), by 0.009 eV or less in HSE06-D3(BJ) and RPBE (under 1%), and by 0.031 eV in rev-vdW-DF2 (3%). In the 38 quickest of 64 cases that were repeated whole, r²SCAN+rVV10's values differed by a median 0.013 eV (1%). But three of those searches ended with another path or site, and had values up to fourfold, or 1.5 eV, apart. RPBE has no dispersion term, so can put a state that dispersion binds, as it does a large adsorbed molecule, far too high. The methods' agreement is therefore also counted without it. A value “on a cluster” is a hybrid's on the slab, corrected to the named method on a cluster that is cut from it, and so isn't independent of that hybrid's."], "members": [{"member": "Br", "note": "Its own record lists a doubt. Its saddle is very loose, or another motion's.", "r²SCAN+rVV10": -1.16, "HSE06-D3(BJ)": -1.35, "rev-vdW-DF2": -1.06, "RPBE": -0.05, "ωB97M-V on a cluster": -1.3}, {"member": "Et", "r²SCAN+rVV10": 0.6, "CCSD(T) on a cluster": 0.67, "HSE06-D3(BJ)": 0.53, "rev-vdW-DF2": 0.6, "RPBE": 1.9, "ωB97M-V on a cluster": 0.7}, {"member": "F", "note": "Its own record lists a doubt.", "r²SCAN+rVV10": 0.15, "CCSD(T) on a cluster": 0.42, "HSE06-D3(BJ)": 0.29, "rev-vdW-DF2": 0.24, "RPBE": 1.06, "ωB97M-V on a cluster": 0.31}, {"member": "H (monomer)", "r²SCAN+rVV10": -0.39, "CCSD(T) on a cluster": -0.08, "HSE06-D3(BJ)": -0.43, "rev-vdW-DF2": -0.39, "RPBE": 0.18, "ωB97M-V on a cluster": -0.11}, {"member": "Me", "r²SCAN+rVV10": 0.66, "CCSD(T) on a cluster": 0.74, "HSE06-D3(BJ)": 0.6, "rev-vdW-DF2": 0.64, "RPBE": 1.58, "ωB97M-V on a cluster": 0.77}, {"member": "NMe₂", "r²SCAN+rVV10": 1.33, "HSE06-D3(BJ)": 1.34, "rev-vdW-DF2": 1.4, "RPBE": 3.13, "ωB97M-V on a cluster": 1.39}, {"member": "OEt", "r²SCAN+rVV10": 0.51, "HSE06-D3(BJ)": 0.53, "rev-vdW-DF2": 0.55, "RPBE": 1.99, "ωB97M-V on a cluster": 0.63}, {"member": "OMe", "r²SCAN+rVV10": 0.57, "HSE06-D3(BJ)": 0.62, "rev-vdW-DF2": 0.62, "RPBE": 2.06, "ωB97M-V on a cluster": 0.73}, {"member": "OiPr", "note": "Its own record lists a doubt.", "r²SCAN+rVV10": 0.62, "HSE06-D3(BJ)": 0.64, "rev-vdW-DF2": 0.68, "RPBE": 2.52, "ωB97M-V on a cluster": 0.7}], "agreement": {"margin": 0.03, "all methods but RPBE and ωB97M-V on a cluster and CCSD(T) on a cluster": {"on_each_member's_sign": {"agree": 9, "disagree": 0}, "on_each_pair's_order": {"agree": 30, "disagree": 1, "too_close_to_tell": 5}}, "all methods": {"on_each_member's_sign": {"agree": 8, "disagree": 1}, "on_each_pair's_order": {"agree": 28, "disagree": 5, "too_close_to_tell": 3}}, "HSE06-D3(BJ) against r²SCAN+rVV10": {"on_each_member's_sign": {"agree": 9, "disagree": 0}, "on_each_pair's_order": {"agree": 30, "disagree": 1, "too_close_to_tell": 5}, "mean_difference": -0.0133, "mean_absolute_difference_as_percent_of_the_mean_size": 10.0, "mean_absolute_difference_in_changes_between_members_as_percent_of_their_mean_size": 13.4}, "rev-vdW-DF2 against r²SCAN+rVV10": {"on_each_member's_sign": {"agree": 9, "disagree": 0}, "on_each_pair's_order": {"agree": 32, "disagree": 1, "too_close_to_tell": 3}, "mean_difference": 0.0433, "mean_absolute_difference_as_percent_of_the_mean_size": 7.2, "mean_absolute_difference_in_changes_between_members_as_percent_of_their_mean_size": 6.4}, "RPBE against r²SCAN+rVV10": {"on_each_member's_sign": {"agree": 8, "disagree": 1}, "on_each_pair's_order": {"agree": 29, "disagree": 5, "too_close_to_tell": 2}, "mean_difference": 1.28, "mean_absolute_difference_as_percent_of_the_mean_size": 191.7, "mean_absolute_difference_in_changes_between_members_as_percent_of_their_mean_size": 67.2}, "ωB97M-V on a cluster against r²SCAN+rVV10": {"on_each_member's_sign": {"agree": 9, "disagree": 0}, "on_each_pair's_order": {"agree": 33, "disagree": 0, "too_close_to_tell": 3}, "mean_difference": 0.103, "mean_absolute_difference_as_percent_of_the_mean_size": 20.2, "mean_absolute_difference_in_changes_between_members_as_percent_of_their_mean_size": 15.3}, "CCSD(T) on a cluster against r²SCAN+rVV10": {"on_each_member's_sign": {"agree": 4, "disagree": 0}, "on_each_pair's_order": {"agree": 6, "disagree": 0}, "mean_difference": 0.182, "mean_absolute_difference_as_percent_of_the_mean_size": 40.6, "mean_absolute_difference_in_changes_between_members_as_percent_of_their_mean_size": 25.3}}}, {"quantity": "the adsorption energy, in eV", "methods_and_checks": ["Plane-wave PAW DFT on slabs in VASP 6.6.1, with no zero-point terms. A learned potential proposed the structures, r²SCAN+rVV10 converged them, and any other method is a single point on those. This sort of step missed our check against measurements. Against 4 measured apparent activation energies, of silanes with silica's OH and of water with Al–CH₃, with zero-point terms added, r²SCAN+rVV10 was off by 0.27 eV on average (31% of their mean size), and too low in 2. On the same structures the error was 0.26 eV (30%) in HSE06-D3(BJ), 0.28 eV (33%) in rev-vdW-DF2, 0.48 eV (56%) in RPBE. Of 5 differences over 0.3 eV between those cases, r²SCAN+rVV10 had the right sign in 3, and was off by 0.45 eV (55%) on average. One reference was measured in supercritical CO₂, and one is our slope through two measured rates. No barrier of a metal precursor, or on a nitride, was checked. As a rough test of energies, one molecule's ligand exchanges in r²SCAN+rVV10 released this share of a whole cycle's measured heat, which includes the film's condensation: 72% for Al₂O₃. These checks, and any counts of repeated searches, are from calculations in our DFT code, another code. On our DFT code's structures for 81 cases, VASP's barriers and energies differed from that code's by a mean 0.016 eV in r²SCAN+rVV10 (1.4% of their mean size), by 0.009 eV or less in HSE06-D3(BJ) and RPBE (under 1%), and by 0.031 eV in rev-vdW-DF2 (3%). In the 38 quickest of 64 cases that were repeated whole, r²SCAN+rVV10's values differed by a median 0.013 eV (1%). But three of those searches ended with another path or site, and had values up to fourfold, or 1.5 eV, apart. RPBE has no dispersion term, so can put a state that dispersion binds, as it does a large adsorbed molecule, far too high. The methods' agreement is therefore also counted without it. A value “on a cluster” is a hybrid's on the slab, corrected to the named method on a cluster that is cut from it, and so isn't independent of that hybrid's."], "members": [{"member": "Br", "note": "Its own record lists a doubt.", "r²SCAN+rVV10": -1.79, "HSE06-D3(BJ)": -2.03, "rev-vdW-DF2": -1.69, "RPBE": -0.53, "ωB97M-V on a cluster": -1.94}, {"member": "Et", "r²SCAN+rVV10": -0.96, "CCSD(T) on a cluster": -1.08, "HSE06-D3(BJ)": -1.05, "rev-vdW-DF2": -0.89, "RPBE": 0.55, "ωB97M-V on a cluster": -1.01}, {"member": "F", "note": "Its own record lists a doubt.", "r²SCAN+rVV10": -1.48, "CCSD(T) on a cluster": -1.39, "HSE06-D3(BJ)": -1.45, "rev-vdW-DF2": -1.36, "RPBE": -0.79, "ωB97M-V on a cluster": -1.41}, {"member": "H (monomer)", "r²SCAN+rVV10": -1.73, "CCSD(T) on a cluster": -1.64, "HSE06-D3(BJ)": -1.82, "rev-vdW-DF2": -1.67, "RPBE": -1.27, "ωB97M-V on a cluster": -1.67}, {"member": "Me", "r²SCAN+rVV10": -0.85, "CCSD(T) on a cluster": -0.96, "HSE06-D3(BJ)": -0.96, "rev-vdW-DF2": -0.82, "RPBE": 0.14, "ωB97M-V on a cluster": -0.9}, {"member": "NMe₂", "r²SCAN+rVV10": -0.8, "HSE06-D3(BJ)": -0.77, "rev-vdW-DF2": -0.7, "RPBE": 0.47, "ωB97M-V on a cluster": -0.78}, {"member": "OEt", "r²SCAN+rVV10": -0.78, "HSE06-D3(BJ)": -0.78, "rev-vdW-DF2": -0.68, "RPBE": 0.41, "ωB97M-V on a cluster": -0.77}, {"member": "OMe", "r²SCAN+rVV10": -0.57, "HSE06-D3(BJ)": -0.57, "rev-vdW-DF2": -0.51, "RPBE": 0.27, "ωB97M-V on a cluster": -0.55}, {"member": "OiPr", "note": "Its own record lists a doubt.", "r²SCAN+rVV10": -0.8, "HSE06-D3(BJ)": -0.82, "rev-vdW-DF2": -0.71, "RPBE": 0.48, "ωB97M-V on a cluster": -0.81}], "agreement": {"margin": 0.03, "all methods but RPBE and ωB97M-V on a cluster and CCSD(T) on a cluster": {"on_each_member's_sign": {"agree": 9, "disagree": 0}, "on_each_pair's_order": {"agree": 32, "disagree": 0, "too_close_to_tell": 4}}, "all methods": {"on_each_member's_sign": {"agree": 3, "disagree": 6}, "on_each_pair's_order": {"agree": 23, "disagree": 11, "too_close_to_tell": 2}}, "HSE06-D3(BJ) against r²SCAN+rVV10": {"on_each_member's_sign": {"agree": 9, "disagree": 0}, "on_each_pair's_order": {"agree": 33, "disagree": 0, "too_close_to_tell": 3}, "mean_difference": -0.0544, "mean_absolute_difference_as_percent_of_the_mean_size": 6.2, "mean_absolute_difference_in_changes_between_members_as_percent_of_their_mean_size": 19.1}, "rev-vdW-DF2 against r²SCAN+rVV10": {"on_each_member's_sign": {"agree": 9, "disagree": 0}, "on_each_pair's_order": {"agree": 32, "disagree": 0, "too_close_to_tell": 4}, "mean_difference": 0.0811, "mean_absolute_difference_as_percent_of_the_mean_size": 7.5, "mean_absolute_difference_in_changes_between_members_as_percent_of_their_mean_size": 6.4}, "RPBE against r²SCAN+rVV10": {"on_each_member's_sign": {"agree": 3, "disagree": 6}, "on_each_pair's_order": {"agree": 23, "disagree": 10, "too_close_to_tell": 3}, "mean_difference": 1.05, "mean_absolute_difference_as_percent_of_the_mean_size": 97.2, "mean_absolute_difference_in_changes_between_members_as_percent_of_their_mean_size": 76.8}, "ωB97M-V on a cluster against r²SCAN+rVV10": {"on_each_member's_sign": {"agree": 9, "disagree": 0}, "on_each_pair's_order": {"agree": 33, "disagree": 0, "too_close_to_tell": 3}, "mean_difference": -0.00889, "mean_absolute_difference_as_percent_of_the_mean_size": 4.5, "mean_absolute_difference_in_changes_between_members_as_percent_of_their_mean_size": 14.9}, "CCSD(T) on a cluster against r²SCAN+rVV10": {"on_each_member's_sign": {"agree": 4, "disagree": 0}, "on_each_pair's_order": {"agree": 6, "disagree": 0}, "mean_difference": -0.0125, "mean_absolute_difference_as_percent_of_the_mean_size": 8.2, "mean_absolute_difference_in_changes_between_members_as_percent_of_their_mean_size": 26.3}}}, {"quantity": "the reaction energy, in eV", "methods_and_checks": ["Plane-wave PAW DFT on slabs in VASP 6.6.1, with no zero-point terms. A learned potential proposed the structures, r²SCAN+rVV10 converged them, and any other method is a single point on those. This sort of step missed our check against measurements. Against 4 measured apparent activation energies, of silanes with silica's OH and of water with Al–CH₃, with zero-point terms added, r²SCAN+rVV10 was off by 0.27 eV on average (31% of their mean size), and too low in 2. On the same structures the error was 0.26 eV (30%) in HSE06-D3(BJ), 0.28 eV (33%) in rev-vdW-DF2, 0.48 eV (56%) in RPBE. Of 5 differences over 0.3 eV between those cases, r²SCAN+rVV10 had the right sign in 3, and was off by 0.45 eV (55%) on average. One reference was measured in supercritical CO₂, and one is our slope through two measured rates. No barrier of a metal precursor, or on a nitride, was checked. As a rough test of energies, one molecule's ligand exchanges in r²SCAN+rVV10 released this share of a whole cycle's measured heat, which includes the film's condensation: 72% for Al₂O₃. These checks, and any counts of repeated searches, are from calculations in our DFT code, another code. On our DFT code's structures for 81 cases, VASP's barriers and energies differed from that code's by a mean 0.016 eV in r²SCAN+rVV10 (1.4% of their mean size), by 0.009 eV or less in HSE06-D3(BJ) and RPBE (under 1%), and by 0.031 eV in rev-vdW-DF2 (3%). In the 38 quickest of 64 cases that were repeated whole, r²SCAN+rVV10's values differed by a median 0.013 eV (1%). But three of those searches ended with another path or site, and had values up to fourfold, or 1.5 eV, apart. RPBE has no dispersion term, so can put a state that dispersion binds, as it does a large adsorbed molecule, far too high. The methods' agreement is therefore also counted without it. A value “on a cluster” is a hybrid's on the slab, corrected to the named method on a cluster that is cut from it, and so isn't independent of that hybrid's."], "members": [{"member": "Br", "note": "Its own record lists a doubt.", "r²SCAN+rVV10": -0.95, "HSE06-D3(BJ)": -1.09, "rev-vdW-DF2": -0.93, "RPBE": -0.42, "ωB97M-V on a cluster": -1.08}, {"member": "Et", "r²SCAN+rVV10": -1.48, "CCSD(T) on a cluster": -1.6, "HSE06-D3(BJ)": -1.57, "rev-vdW-DF2": -1.47, "RPBE": -0.99, "ωB97M-V on a cluster": -1.56}, {"member": "F", "note": "Its own record lists a doubt.", "r²SCAN+rVV10": 0.04, "CCSD(T) on a cluster": 0.02, "HSE06-D3(BJ)": -0.03, "rev-vdW-DF2": 0.0, "RPBE": 0.19, "ωB97M-V on a cluster": 0.02}, {"member": "H (monomer)", "note": "In RPBE another of its products lies lower.", "r²SCAN+rVV10": -1.57, "HSE06-D3(BJ)": -1.62, "rev-vdW-DF2": -1.64, "RPBE": -1.17}, {"member": "Me", "r²SCAN+rVV10": -1.4, "CCSD(T) on a cluster": -1.5, "HSE06-D3(BJ)": -1.46, "rev-vdW-DF2": -1.39, "RPBE": -0.96, "ωB97M-V on a cluster": -1.46}, {"member": "NMe₂", "r²SCAN+rVV10": -0.05, "HSE06-D3(BJ)": -0.12, "rev-vdW-DF2": 0.03, "RPBE": 0.68, "ωB97M-V on a cluster": -0.09}, {"member": "OEt", "r²SCAN+rVV10": -0.04, "HSE06-D3(BJ)": -0.12, "rev-vdW-DF2": 0.0, "RPBE": 0.63}, {"member": "OMe", "r²SCAN+rVV10": 0.03, "HSE06-D3(BJ)": -0.06, "rev-vdW-DF2": 0.04, "RPBE": 0.48, "ωB97M-V on a cluster": 0.01}, {"member": "OiPr", "note": "Its own record lists a doubt.", "r²SCAN+rVV10": -0.06, "HSE06-D3(BJ)": -0.16, "rev-vdW-DF2": -0.03, "RPBE": 0.62, "ωB97M-V on a cluster": -0.1}], "agreement": {"margin": 0.03, "all methods but RPBE and ωB97M-V on a cluster and CCSD(T) on a cluster": {"on_each_member's_sign": {"agree": 4, "disagree": 1, "too_close_to_tell": 4}, "on_each_pair's_order": {"agree": 28, "disagree": 0, "too_close_to_tell": 8}}, "all methods": {"on_each_member's_sign": {"agree": 4, "disagree": 4, "too_close_to_tell": 1}, "on_each_pair's_order": {"agree": 25, "disagree": 6, "too_close_to_tell": 5}}, "HSE06-D3(BJ) against r²SCAN+rVV10": {"on_each_member's_sign": {"agree": 7, "disagree": 0, "too_close_to_tell": 2}, "on_each_pair's_order": {"agree": 32, "disagree": 0, "too_close_to_tell": 4}, "mean_difference": -0.0833, "mean_absolute_difference_as_percent_of_the_mean_size": 13.3, "mean_absolute_difference_in_changes_between_members_as_percent_of_their_mean_size": 3.7}, "rev-vdW-DF2 against r²SCAN+rVV10": {"on_each_member's_sign": {"agree": 4, "disagree": 0, "too_close_to_tell": 5}, "on_each_pair's_order": {"agree": 28, "disagree": 0, "too_close_to_tell": 8}, "mean_difference": 0.01, "mean_absolute_difference_as_percent_of_the_mean_size": 5.5, "mean_absolute_difference_in_changes_between_members_as_percent_of_their_mean_size": 6.1}, "RPBE against r²SCAN+rVV10": {"on_each_member's_sign": {"agree": 5, "disagree": 3, "too_close_to_tell": 1}, "on_each_pair's_order": {"agree": 25, "disagree": 6, "too_close_to_tell": 5}, "mean_difference": 0.504, "mean_absolute_difference_as_percent_of_the_mean_size": 80.8, "mean_absolute_difference_in_changes_between_members_as_percent_of_their_mean_size": 25.4}, "ωB97M-V on a cluster against r²SCAN+rVV10": {"on_each_member's_sign": {"agree": 5, "disagree": 0, "too_close_to_tell": 2}, "on_each_pair's_order": {"agree": 19, "disagree": 0, "too_close_to_tell": 2}, "mean_difference": -0.0557, "mean_absolute_difference_as_percent_of_the_mean_size": 9.7, "mean_absolute_difference_in_changes_between_members_as_percent_of_their_mean_size": 5.6}, "CCSD(T) on a cluster against r²SCAN+rVV10": {"on_each_member's_sign": {"agree": 2, "disagree": 0, "too_close_to_tell": 1}, "on_each_pair's_order": {"agree": 3, "disagree": 0}, "mean_difference": -0.08, "mean_absolute_difference_as_percent_of_the_mean_size": 8.2, "mean_absolute_difference_in_changes_between_members_as_percent_of_their_mean_size": 6.6}}}]}